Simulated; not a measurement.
{"formula": "Y3BBi", "space_group": "Cmmm", "property": "Bader charges", "method": {"name": "r²SCAN+rVV10, with Bader's analysis of the density", "program": "our DFT code", "known_error": "In our tests on over 100 crystals, our DFT code's and VASP's mean charges of an element differed by 0.01 e in the median, and by about 0.3 e at most, in perchlorates, where our DFT code's match a calculation with all the electrons."}, "notes": ["Sites are numbered by element in the order of the structure's list, and are given only where an element's atoms differ by 0.05 e or more.", "A Bader charge is not an oxidation state: in a salt it's usually smaller, and in an alloy it also counts how the atoms share the space.", "Our own script averages the atoms' charges, and gives any maximum of the density on a bond between two like atoms of a non-metal or metalloid to those atoms.", "Electrons between the atoms, as in an electride, count as an atom's unless the density has a maximum there.", "The values leave out spin–orbit coupling."], "caution": "The crystal's structure or ground state is in some doubt; see the notes after the results.", "values": {"mean_charges_e": {"Y": 1.45, "B": -2.48, "Bi": -1.86}, "charges_of_unlike_sites_e": {"Y1": 1.54, "Y2": 1.45, "Y3": 1.35}, "mean_basin_volumes_Å3": {"Y": 18.9, "B": 23.7, "Bi": 48.1}}, "structure": {"cell": {"a": 6.97, "b": 14.783, "c": 4.99}, "sites": [["Y", "4e", 0.25, 0.25, 0], ["Y", "4g", 0.2494, 0, 0], ["Y", "4j", 0, 0.1295, 0.5], ["B", "4i", 0, 0.125, 0], ["Bi", "4j", 0, 0.361, 0.5]], "relaxed_in": "r²SCAN+rVV10", "starting_structure": "a calculated one from the Open Quantum Materials Database"}, "ground_state": {"method": "r²SCAN+rVV10", "program": "our DFT code", "energy_above_hull_meV_per_atom": 101, "magnetic_order": "ferromagnetic", "kind_of_order_is_decided_in_this_method": false}, "notes_on_the_results": {"notes": ["The remaining notes are on the crystal's structure and ground state.", "The magnetic order is undecided, since a rougher run with opposed spins, which are slight within the atomic spheres, ended near or below parallel spins and wasn't followed up. DFT often gives a metal weak moments that the real one lacks, so this one's may not be real."]}, "run_times": {"this_property": ["Our DFT code, r²SCAN+rVV10 single point with Bader charges (10 atoms, 360 k-points, spin-polarised): 19 s on 16 vCPUs (AMD EPYC)."]}}